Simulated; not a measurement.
{"formula": "Hg2Ta2O7", "space_group": "Fd-3m", "property": "effective masses", "method": {"name": "r²SCAN without spin–orbit coupling or phonons, as the bare bands' conductivity masses, averaged over each edge's carriers at 300 K", "program": "The DFT code and BoltzTraP2 26.3.1"}, "notes": ["The distance to the next band is the least at one k-point, among the states within 0.1 eV of the edge.", "Spin–orbit coupling on its heavy atoms can change the masses markedly.", "Coordinates of k are in the reciprocal axes of the conventional cell."], "caution": "Some of these results are doubtful; see the notes after them.", "values": {"electron_mass_mₑ": 0.26, "electron_density_of_states_mass_mₑ": 0.25, "effective_density_of_conduction_states_at_300_K_per_cm3": 3.2e+18, "conduction_bottom_at": "Γ", "distance_to_the_next_conduction_band_eV": 3.03, "hole_mass_mₑ": 1.4, "hole_density_of_states_mass_mₑ": 11, "effective_density_of_valence_states_at_300_K_per_cm3": 8.8e+20, "valence_top_at": "near k = (0.4, 0.4, 0)", "distance_to_the_next_valence_band_eV": 0.0}, "structure": {"origin_choice": 2, "cell": {"a": 10.482}, "sites": [["Hg", "16c", 0, 0, 0], ["Ta", "16d", 0.5, 0.5, 0.5], ["O", "8a", 0.125, 0.125, 0.125], ["O", "48f", 0.4353, 0.125, 0.125]], "relaxed_in": "r²SCAN", "starting_structure": "a calculated one from the Open Quantum Materials Database"}, "ground_state": {"method": "r²SCAN", "program": "dft", "energy_above_hull_meV_per_atom": 0, "magnetic_order": "none"}, "notes_on_the_results": {"notes": ["The gap of these bands, 1.07 eV, is well under HSE06's with spin–orbit coupling, 1.99, so a light band's mass is probably too light.", "The remaining notes are on the crystal's structure and ground state.", "At its size, the gap in r²SCAN is typically 20 to 40% too narrow, by our tests, and can be under half the real one."], "on_the_method": {"known_error": "These bands' gap is far from HSE06's, which our tests don't cover, and a light band's mass can then be off by a factor of two or more."}}, "run_times": {"this_property": ["r²SCAN single point with band energies, 2 runs (22 atoms, 3×3×3 k-mesh): 7 s (bands at 1 k-point) and 11 s (bands at 16 k-points) on 4 vCPUs (Intel Xeon).", "r²SCAN single point with band energies, 5 runs (22 atoms, 3×3×3 k-mesh): from 10 s (bands at 92 k-points) to 38 s (bands at 320 k-points) on 16 vCPUs (Intel Xeon), summing to 1.9 min.", "BoltzTraP2, band interpolation and Boltzmann transport (22 atoms, 11 bands, 380 irreducible k-points): 9 s on 4 vCPUs (AMD EPYC).", "Together these used 33 vCPU-minutes."]}}